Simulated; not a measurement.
{"formula": "KCuMnS3", "space_group": "P2_1/m", "property": "relaxed structure and formation energy", "method": {"name": "r²SCAN", "program": "dft", "known_error": "On magnetic metals in our tests, it missed measured formation enthalpies by 0.08 eV per atom and volumes by 2% on average. Its competing phases and elements may have used any of our builds. Put on one zero, their energies agreed within 0.13 meV per atom in nine of ten, but about one magnetic run in fifty ended in another state."}, "notes": ["A learned potential took the relaxation's first steps, and DFT finished it. No distortion of lower symmetry was looked for, except any that an order of spins or orbitals brings, so the crystal may be unstable against one.", "The hull is built from a list of measured and predicted phases of these elements, in the same method. Most of those were relaxed by a learned potential and then loosely by DFT, which in a few left the potential's cell as it was.", "In our tests the cohesive energies of 22 transition metals missed by 0.4 eV per atom on average, and a compound carries its elements' errors in proportion.", "The states at the Fermi level are averaged over about 0.1 eV.", "A label such as S1 counts that element's sites, in the structure's order.", "The formation energy is relative to bcc K, fcc Cu, antiferromagnetic δ-Mn (lower in r²SCAN than its usual form) and orthorhombic S₈.", "Our list of phases has no other structure of this formula, so none was compared.", "Without a U, r²SCAN can turn an insulating sulfide or selenide with moments into a metal, as r²SCAN did GaV₄S₈ in our tests, though most such metals had no gap in HSE06 either.", "r²SCAN can give a metal moments that are too large, or that the real one lacks, and can choose the wrong order."], "caution": "Some of these results are doubtful; see the notes after them.", "values": {"formation_energy_eV_per_atom": -0.878, "energy_above_hull_meV_per_atom": 15, "cohesive_energy_eV_per_atom": 3.68, "band_gap_eV": 0.0, "states_at_fermi_level_per_eV_per_atom": 0.28, "unenhanced_sommerfeld_coefficient_mJ_per_K2_per_mol_of_atoms": 0.66, "density_g_per_cm3": 3.46, "volume_Å3_per_atom": 20.29, "magnetic_order": "antiferromagnetic", "kind_of_order_is_decided_in_this_method": false, "net_moment_μB_per_formula_unit": 0.0, "dimensions_of_bonding": 3, "is_polar": false, "nearest_neighbours_Å": {"Cu–S": 2.26, "Mn–S": 2.37, "K–S": 3.2}, "neighbours": {"K": "7 S at 3.20 to 3.29 Å", "Cu": "4 S (1 at 2.26, 2 at 2.29 and 1 at 2.40 Å), 2 Cu at 2.53 Å and 2 Mn at 2.99 Å [CuS₄ tetrahedron, angles 104 to 115°]", "Mn": "6 S at 2.37 to 2.43 Å and 2 Cu at 2.99 Å [MnS₆ octahedron, angles 83 to 97°]", "S1": "1 Cu at 2.26 Å, 2 Mn at 2.43 Å and 3 K (2 at 3.27 and 1 at 3.29 Å)", "S2": "3 Mn (1 at 2.37 and 2 at 2.42 Å) and 2 K at 3.20 Å", "S3": "3 Cu (2 at 2.29 and 1 at 2.40 Å), 1 Mn at 2.39 Å and 2 K at 3.23 Å"}, "shortest_distances_of_other_pairs_Å": {"Mn–Mn": 3.59, "K–K": 3.62, "K–Cu": 3.63}, "lowest_mixture_of_other_formulas": [{"formula": "CuMn2S4", "space_group": "Fd-3m", "share_of_atoms": 0.347, "formation_energy_eV_per_atom": -0.788, "structure_is_by_analogy": true}, {"formula": "KCu2S2", "space_group": "I4/mmm", "share_of_atoms": 0.293, "formation_energy_eV_per_atom": -0.7, "structure_is_from": "the Materials Project"}, {"formula": "K2Mn3S4", "space_group": "P2/c", "share_of_atoms": 0.203, "formation_energy_eV_per_atom": -1.301, "structure_is_from": "the Materials Project"}, {"formula": "K2S3", "space_group": "Cmc2_1", "share_of_atoms": 0.158, "formation_energy_eV_per_atom": -0.955, "structure_is_from": "the Materials Project"}], "energy_above_that_mixture_meV_per_atom": 15}, "structure": {"cell": {"a": 8.14, "b": 3.617, "c": 8.902, "beta": 111.71}, "sites": [["K", "2e", 0.2264, 0.25, 0.2616], ["Cu", "2e", 0.0779, 0.25, 0.6003], ["Mn", "2e", 0.6762, 0.25, 0.1489], ["S", "2e", 0.1334, 0.25, 0.869], ["S", "2e", 0.5267, 0.25, 0.864], ["S", "2e", 0.7683, 0.25, 0.4364]], "relaxed_in": "r²SCAN", "before_relaxation": {"source": "a calculated one from the Alexandria database", "space_group": "P2_1/m", "cell": {"a": 8.059, "b": 3.602, "c": 9.074, "beta": 112.75}, "sites": [["K", "2e", 0.2343, 0.25, 0.2678], ["Cu", "2e", 0.0794, 0.25, 0.6033], ["Mn", "2e", 0.6768, 0.25, 0.151], ["S", "2e", 0.1343, 0.25, 0.8675], ["S", "2e", 0.527, 0.25, 0.8694], ["S", "2e", 0.7606, 0.25, 0.4321]]}}, "notes_on_the_results": {"notes": ["Through its 4 S, Cu shares edges with 2 Cu and 2 Mn, and corners with 2 Cu (Cu–S–Cu 104°) and 1 Mn. Through its 6 S, Mn shares edges with 2 Cu and 4 Mn, and a corner with 1 Cu. That count leaves out K.", "The magnetic order is undecided, since the lowest states are too close to rank with confidence.", "It has no gap, as the valence and conduction bands overlap, by at least 0.43 eV."]}, "run_times": {"relaxation_and_ground_state": ["The learned potential PET-OMat, first guess at the structure, which DFT may not use (12 atoms): 6 s on 4 vCPUs (AMD EPYC).", "r²SCAN single point (12 atoms, 40 k-points, spin-polarised): 12 s on 4 vCPUs (Intel Xeon).", "r²SCAN single point, 16 runs (spin-polarised): from 9 s (12 atoms, 144 k-points, light settings) to 48 s (48 atoms, 40 k-points, light settings) on 16 vCPUs (Intel Xeon), summing to 6.5 min.", "r²SCAN relaxation, 2 runs (spin-polarised): 35 s (12 atoms, 168 k-points, 6 steps) and 70 s (24 atoms, 192 k-points, 4 steps) on 16 vCPUs (Intel Xeon).", "r²SCAN single point with band energies, 2 runs (24 atoms, 192 k-points, spin-polarised): 37 s (bands at 15 k-points) and 88 s (bands at 148 k-points) on 16 vCPUs (Intel Xeon).", "Together these used 2.8 vCPU-hours."]}}